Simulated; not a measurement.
{"formula": "CuGaSe2", "space_group": "I-42d", "property": "orbital make-up of the electronic states", "method": {"name": "r²SCAN, with Löwdin's projections of the states", "program": "our DFT code", "known_error": "In our tests on 61 crystals, our DFT code and VASP agreed within 0.05 eV on a centre and 1 point on a share nine times in ten, but another choice of orbitals often changes a share by 10 to 60% of itself, and typically moves a centre by 0.1 eV, or by 0.3 for an early metal's d and 0.7 for a metal's p."}, "notes": ["Our DFT code projects the states on free atoms' orbitals, made orthogonal by Löwdin's method, and our own script averages over energy, so counts and shares are approximate.", "A shell's centre is the mean energy of the middle 80% of its filled states, over all its element's atoms, and its marks are the means around their 10% and 90% points. Its count includes its share of the bonds, so a formally empty shell has one too.", "Energies are from the valence-band top, and states are counted down to −12 eV, or −17 for Ga 4s, Ga 4p and Se 4p. A shell may have gaps between its marks, so its centre is a mean and needn't be a level. Weight in a distant band can pull a mark far out, and the centre too.", "The shares of the highest filled and the lowest empty state are means over any states that are degenerate with them. Those within 0.3 eV can differ, since a flatter band nearby can outweigh that state.", "These states are calculated without spin–orbit coupling, which would split Se 4p.", "The remaining notes are on the crystal's structure and ground state.", "r²SCAN puts Cu's and Ag's filled d levels too high, so such a compound's gap is typically 0.6 to 1.1 eV too narrow, and can close."], "caution": "Some of these results are doubtful; see the notes after them.", "values": {"filled_shells": {"Cu 3d": {"electrons_per_atom": 9.8, "centre_eV": -1.88, "lower_mark_eV": -3.6, "upper_mark_eV": -0.8}, "Ga 4s": {"electrons_per_atom": 1.1, "centre_eV": -7.92, "lower_mark_eV": -14.4, "upper_mark_eV": -3.9}, "Ga 4p": {"electrons_per_atom": 1.7, "centre_eV": null, "lower_mark_eV": null, "upper_mark_eV": -2.1}, "Se 4p": {"electrons_per_atom": 4.6, "centre_eV": -3.9, "lower_mark_eV": -6.5, "upper_mark_eV": -1.1}}, "shares_within_0.3_eV_of_the_valence_band_top_percent": {"Se 4p": 50, "Cu 3d": 46, "Ga 4p": 1, "the rest": 3}, "shares_within_0.3_eV_of_the_conduction_band_bottom_percent": {"Ga 4s": 30, "Se 4p": 21, "Cu 3d": 3, "the rest": 45}, "shares_of_the_highest_filled_state_percent": {"Se 4p": 54, "Cu 3d": 44, "the rest": 2}, "shares_of_the_lowest_empty_state_percent": {"Ga 4s": 33, "Se 4p": 13, "Cu 3d": 1, "the rest": 54}}, "structure": {"cell": {"a": 5.608, "c": 11.097}, "sites": [["Cu", "4a", 0, 0, 0], ["Ga", "4b", 0, 0, 0.5], ["Se", "8d", 0.2464, 0.25, 0.125]], "relaxed_in": "r²SCAN", "starting_structure": "a measured one from the Crystallography Open Database"}, "ground_state": {"method": "r²SCAN", "program": "our DFT code", "energy_above_hull_meV_per_atom": 0, "magnetic_order": "none"}, "notes_on_the_results": {"notes": ["Part of Ga 4p lies far down, among the s bands, which pull its lower mark down to −14.0 eV, and can pull its centre too, which comes out at −6.50 eV, so neither is given as a value.", "At the conduction-band bottom the band is so light that few k-points lie near it, so the shares within 0.3 eV of it may be off by 10 points.", "The rest of the states lies in shells that aren't named, such as most elements' outer s, or in no orbital, as between the atoms. At the conduction-band bottom it is so large that the named shells are a poor description. Most metals' empty p shells aren't projected on, so their neighbours' counts and shares take in part of that weight."]}, "run_times": {"this_property": ["Our DFT code, r²SCAN single point with density of states (8 atoms, 6×6×6 k-mesh, 11×11×11 k-mesh for the density of states): 29 s on 16 vCPUs (AMD EPYC)."]}}